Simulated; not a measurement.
{"material": "amorphous SiO₂/largely crystalline HfO₂ with an oxide layer of Po, at 3.6×10¹⁴ cations/cm²", "family": "thinner and thicker dipole layers between amorphous silica and largely crystalline hafnia", "design": {"dopant": "Po", "codopant": null, "share": 50, "cations": 4}, "added_cations_1e14_per_cm2": {"Po": 3.63}, "method": "Learned potentials made this structure. NEP89 quenched the two films, and PET-MAD relaxed them, and then, with every mass set to 25 u, melted the middle of the stack at 5000 K, held it at 3200 K for 4.5 ps, cooled it to 1400 K in 9 ps and then to 100 K, and relaxed it. r²SCAN at 500 eV (PAW, Γ point, dipole correction) then relaxed it for up to 12 steps, towards 0.12 eV/Å. Atoms tagged 0 stayed where the potentials put them, and those tagged 2 moved as one body. The undoped stacks' and crystalline oxides' values were calculated beforehand in the DFT code, with the same PAW files. A threshold shift is the vacuum step of a blank, which is the same stack with a layer of HfO₂, less this stack's. The blank's layer has as many cations as this one. What HSE06 adds to the blank is taken from a blank with eight. No cell was tested for whether bonds still join the silica to the hafnia.", "check_against_measurements": "At this dose the method failed its check. With La, Al and Y, mean shifts from the blank were 0.165 V off, where predicting no shift gives 0.166, though the three came out in the measured order. From the stack with no layer, which wasn't the check's zero, they were 0.05 V off. The measured values were interpolated or scaled from other doses, and the other elements and quantities are unchecked at this one. No measured shift was compared for Po.", "limits": "There is no silicon channel, gate metal or fixed charge, and the layer was put at the interface by hand. The potentials have no explicit long-range electrostatics. PET-MAD's energies favour large dipoles more than r²SCAN's do, so it probably exaggerates differences between layers. The slab's free faces can set its gap. The melt's height is fixed by an assumed volume for each oxide, which the added thickness mostly repeats.", "note": "This is one small glass. Its step scatters from glass to glass by 0.6 to 1.2 V, depending on the layer, so only the mean of many is a prediction. A state's shares are as the DFT code divides it among the atoms, and another division would give other shares.", "zero_of_the_shifts": "The blank only adds HfO₂ to HfO₂, which should shift nothing, yet its vacuum step lies 0.21 ± 0.05 V from that of the stack with no layer, for an unknown cause. So the zero of these shifts is unsure by about that much, and those from the blank were mostly more negative than the measured ones.", "threshold_shift_of_all_cells_V": {"mean": -0.795, "standard_error": 0.072, "cells": 125, "mean_from_the_stack_with_no_layer": -0.567}, "r2SCAN": {"vacuum_step_hafnia_less_silica_eV": -1.081, "slab_gap_eV": 3.115, "highest_filled_state_shares": {"Si": 0.0, "O": 0.94, "Hf": 0.05, "Po": 0.01}, "lowest_empty_state_shares": {"Si": 0.02, "O": 0.45, "Hf": 0.03, "Po": 0.5}, "threshold_shift_V": 0.07, "largest_force_left_eV_per_angstrom": 0.282, "dopants": {"Po": {"effective_coordination_number": 3.97, "oxygen_bond_angstrom": 2.104, "share_of_its_oxygens_on_Si": 0.64, "share_of_its_oxygens_on_Hf": 0.36}}, "Si_O_Si_bridges": 41, "oxygens_on_one_Si": 14, "O_O_bonds": 0}, "structure_from_the_learned_potentials": {"cell_angstrom": [10.5, 10.5, 28.0], "elements": "Si O Si Si Si O O O O Si O O Si O O O O O Si O O Si O O Si Si O Si O Si O O O O Si O O Si O Si O O O Si Si O Si Si Si O Si O O O Si O O O O O O O O Si O O O O O Si O O Hf O Hf O O O O O O Hf O O O Hf Hf O Hf O O Hf Hf Hf O O Hf O Hf O O Hf Hf Hf O Hf O O O Hf O O Hf Hf Hf O O O O O O Hf O O Hf O O O O O O O O O O Hf O O Hf Hf O O O O Po Po Po O O O O O Po O O O", "tags": "000010011100010000011100110110011101101110000110110000111001101111001000221212122212212122222111211121122122221122122121122111222221111112111111111111111111", "positions_angstrom": [[8.664, 9.329, 6.331], [10.185, 8.838, 6.27], [7.684, 6.596, 6.184], [7.259, 2.282, 8.61], [7.815, 8.652, 11.708], [2.057, 10.131, 6.252], [5.978, 1.662, 7.816], [2.275, 5.861, 11.282], [3.82, 9.287, 12.722], [2.769, 2.346, 9.186], [9.453, 3.037, 5.337], [3.985, 9.291, 7.727], [4.941, 5.082, 6.357], [10.065, 10.178, 9.679], [10.035, 4.465, 7.586], [1.264, 8.725, 8.316], [8.048, 9.364, 7.851], [1.68, 3.224, 8.383], [7.469, 8.053, 8.65], [5.479, 0.764, 12.435], [3.723, 7.417, 9.92], [5.629, 1.676, 13.798], [6.226, 5.941, 5.841], [8.746, 0.332, 5.721], [5.212, 4.326, 9.274], [3.834, 6.312, 11.12], [8.416, 2.32, 7.495], [9.077, 0.61, 10.573], [4.15, 3.136, 9.365], [5.539, 1.998, 6.27], [4.389, 0.881, 6.0], [8.85, 7.536, 16.686], [0.265, 7.553, 10.369], [7.852, 1.311, 9.771], [3.386, 0.126, 7.041], [2.213, 1.926, 10.625], [0.346, 4.908, 9.992], [2.026, 5.938, 6.205], [8.48, 10.134, 11.717], [5.063, 9.808, 11.819], [6.723, 3.693, 9.244], [6.88, 1.986, 5.348], [7.811, 8.13, 5.583], [4.512, 8.522, 9.028], [0.859, 4.606, 8.5], [9.826, 1.855, 11.324], [0.576, 3.355, 15.261], [1.22, 8.806, 6.694], [0.692, 6.138, 11.003], [4.929, 5.226, 10.589], [9.922, 4.499, 5.957], [8.8, 5.603, 5.562], [1.813, 5.718, 7.806], [5.887, 7.891, 8.51], [9.782, 6.908, 13.488], [6.33, 7.07, 17.023], [6.276, 8.769, 12.143], [4.932, 5.23, 7.961], [3.539, 5.602, 5.739], [1.781, 9.563, 10.93], [4.298, 6.546, 12.676], [0.9, 5.006, 5.441], [4.832, 9.701, 10.196], [0.748, 9.04, 9.828], [7.913, 8.049, 10.192], [8.033, 3.731, 15.7], [4.967, 3.49, 6.046], [1.839, 7.519, 5.952], [6.436, 5.543, 14.576], [8.409, 1.913, 5.924], [7.998, 6.759, 7.799], [3.024, 1.074, 8.285], [6.22, 5.236, 21.137], [7.332, 3.486, 20.846], [4.703, 10.315, 18.531], [10.053, 10.484, 20.649], [0.199, 4.128, 16.667], [7.662, 1.737, 22.66], [1.936, 4.219, 14.947], [4.854, 1.734, 22.612], [10.052, 3.479, 20.645], [3.556, 10.483, 22.236], [10.106, 3.254, 13.955], [2.084, 10.483, 20.844], [7.333, 10.488, 20.847], [2.002, 8.894, 16.992], [0.968, 1.733, 21.126], [5.973, 5.169, 19.047], [0.97, 8.733, 21.128], [2.412, 8.734, 22.658], [2.411, 1.736, 22.652], [8.808, 3.483, 22.234], [0.97, 5.232, 21.127], [9.908, 3.568, 18.53], [8.391, 0.178, 17.288], [3.53, 5.42, 18.396], [6.221, 8.738, 21.135], [8.318, 2.603, 18.091], [10.118, 7.052, 18.419], [3.008, 0.36, 17.654], [4.804, 10.486, 20.652], [4.928, 6.87, 18.504], [2.143, 5.107, 16.93], [8.807, 10.486, 22.235], [7.664, 5.234, 22.663], [2.803, 1.417, 15.964], [10.106, 1.734, 22.605], [4.854, 5.235, 22.611], [2.082, 6.983, 20.845], [6.218, 1.737, 21.136], [3.679, 8.445, 18.136], [0.474, 7.819, 13.997], [3.556, 6.982, 22.237], [3.554, 3.483, 22.236], [10.024, 10.467, 18.478], [10.051, 6.982, 20.645], [4.854, 8.733, 22.608], [1.208, 6.984, 17.003], [2.411, 5.233, 22.657], [0.415, 9.968, 16.852], [5.594, 1.704, 18.921], [8.81, 6.984, 22.236], [7.664, 8.74, 22.662], [0.426, 1.779, 18.962], [4.699, 3.596, 18.453], [3.034, 3.15, 17.278], [4.803, 6.984, 20.652], [10.106, 5.232, 22.602], [4.803, 3.484, 20.653], [2.083, 3.485, 20.84], [10.106, 8.729, 22.604], [5.937, 10.38, 16.994], [0.881, 8.75, 18.998], [6.066, 8.721, 19.042], [9.022, 5.907, 14.577], [7.826, 5.824, 16.416], [0.756, 5.254, 18.969], [7.332, 6.987, 20.852], [7.465, 8.887, 17.478], [7.013, 1.792, 16.788], [6.874, 1.341, 14.78], [8.784, 5.411, 18.136], [4.242, 1.775, 14.641], [8.823, 8.701, 18.913], [7.919, 4.098, 13.744], [4.437, 5.091, 14.196], [1.855, 9.554, 13.147], [8.568, 7.708, 12.752], [3.722, 6.034, 15.835], [0.932, 1.866, 15.731], [5.746, 3.351, 16.85], [10.333, 5.838, 12.336], [0.999, 2.68, 12.101], [1.687, 1.191, 13.232], [2.604, 9.861, 15.266], [5.955, 3.214, 13.272]]}, "structure_after_r2SCAN": {"cell_angstrom": [10.5, 10.5, 28.0], "elements": "Si O Si Si Si O O O O Si O O Si O O O O O Si O O Si O O Si Si O Si O Si O O O O Si O O Si O Si O O O Si Si O Si Si Si O Si O O O Si O O O O O O O O Si O O O O O Si O O Hf O Hf O O O O O O Hf O O O Hf Hf O Hf O O Hf Hf Hf O O Hf O Hf O O Hf Hf Hf O Hf O O O Hf O O Hf Hf Hf O O O O O O Hf O O Hf O O O O O O O O O O Hf O O Hf Hf O O O O Po Po Po O O O O O Po O O O", "tags": "000010011100010000011100110110011101101110000110110000111001101111001000221212122212212122222111211121122122221122122121122111222221111112111111111111111111", "positions_angstrom": [[8.664, 9.329, 6.331], [10.185, 8.838, 6.27], [7.684, 6.596, 6.184], [7.259, 2.282, 8.61], [7.807, 8.729, 11.696], [2.057, 10.131, 6.252], [5.978, 1.662, 7.816], [2.269, 5.822, 11.216], [3.764, 9.299, 12.63], [2.801, 2.362, 9.17], [9.453, 3.037, 5.337], [3.985, 9.291, 7.727], [4.941, 5.082, 6.357], [10.012, 10.167, 9.594], [10.035, 4.465, 7.586], [1.264, 8.725, 8.316], [8.048, 9.364, 7.851], [1.68, 3.224, 8.383], [7.469, 8.053, 8.65], [5.341, 0.865, 12.242], [3.705, 7.432, 9.917], [5.496, 1.856, 13.531], [6.226, 5.941, 5.841], [8.746, 0.332, 5.721], [5.233, 4.336, 9.267], [3.825, 6.31, 11.096], [8.416, 2.32, 7.495], [9.085, 0.63, 10.514], [4.187, 3.137, 9.309], [5.539, 1.998, 6.27], [4.389, 0.881, 6.0], [8.689, 7.629, 16.338], [0.301, 7.611, 10.397], [7.812, 1.302, 9.771], [3.386, 0.126, 7.041], [2.319, 2.001, 10.647], [0.311, 4.933, 9.971], [2.026, 5.938, 6.205], [8.541, 10.182, 11.708], [5.013, 9.852, 11.762], [6.746, 3.707, 9.231], [6.88, 1.986, 5.348], [7.811, 8.13, 5.583], [4.512, 8.522, 9.028], [0.859, 4.606, 8.5], [9.895, 1.894, 11.138], [0.416, 3.485, 14.997], [1.22, 8.806, 6.694], [0.696, 6.165, 10.966], [4.936, 5.243, 10.569], [9.922, 4.499, 5.957], [8.8, 5.603, 5.562], [1.813, 5.718, 7.806], [5.887, 7.891, 8.51], [9.765, 6.94, 13.416], [6.168, 7.239, 16.625], [6.278, 8.897, 12.147], [4.932, 5.23, 7.961], [3.539, 5.602, 5.739], [1.756, 9.708, 10.831], [4.242, 6.535, 12.654], [0.9, 5.006, 5.441], [4.831, 9.708, 10.148], [0.733, 9.088, 9.791], [7.897, 8.089, 10.195], [7.941, 3.77, 15.499], [4.967, 3.49, 6.046], [1.839, 7.519, 5.952], [6.378, 5.623, 14.361], [8.409, 1.913, 5.924], [7.998, 6.759, 7.799], [3.024, 1.074, 8.285], [6.104, 5.398, 20.719], [7.216, 3.648, 20.428], [4.549, 10.447, 18.129], [9.937, 10.645, 20.231], [0.037, 4.311, 16.348], [7.547, 1.899, 22.242], [1.792, 4.288, 14.616], [4.738, 1.895, 22.194], [9.936, 3.641, 20.226], [3.44, 10.645, 21.817], [9.957, 3.305, 13.689], [1.968, 10.644, 20.425], [7.218, 10.65, 20.429], [1.825, 9.017, 16.693], [0.852, 1.895, 20.708], [5.858, 5.336, 18.593], [0.854, 8.895, 20.71], [2.296, 8.896, 22.24], [2.295, 1.898, 22.233], [8.692, 3.645, 21.815], [0.854, 5.394, 20.708], [9.743, 3.688, 18.173], [8.228, 0.321, 16.829], [3.352, 5.536, 18.165], [6.105, 8.899, 20.717], [8.163, 2.652, 17.844], [9.944, 7.21, 18.047], [2.834, 0.528, 17.333], [4.688, 10.648, 20.234], [4.753, 7.012, 18.085], [1.967, 5.255, 16.703], [8.691, 10.647, 21.817], [7.549, 5.396, 22.244], [2.611, 1.577, 15.65], [9.99, 1.896, 22.187], [4.738, 5.397, 22.193], [1.966, 7.145, 20.426], [6.102, 1.898, 20.718], [3.528, 8.6, 17.777], [0.477, 7.858, 13.877], [3.441, 7.144, 21.818], [3.438, 3.645, 21.817], [9.852, 10.657, 18.046], [9.935, 7.144, 20.227], [4.738, 8.895, 22.19], [1.048, 7.127, 16.669], [2.295, 5.395, 22.239], [0.237, 10.087, 16.436], [5.487, 1.868, 18.439], [8.694, 7.146, 21.818], [7.548, 8.902, 22.244], [0.313, 1.935, 18.55], [4.556, 3.765, 18.073], [2.886, 3.301, 16.936], [4.687, 7.146, 20.234], [9.99, 5.393, 22.183], [4.687, 3.645, 20.235], [1.967, 3.647, 20.422], [9.99, 8.89, 22.186], [5.759, 10.52, 16.582], [0.734, 8.928, 18.592], [5.925, 8.866, 18.622], [8.96, 5.898, 14.422], [7.646, 5.921, 16.161], [0.646, 5.388, 18.564], [7.216, 7.149, 20.434], [7.308, 9.036, 17.061], [6.85, 1.954, 16.515], [6.784, 1.562, 14.468], [8.642, 5.541, 17.864], [4.116, 1.976, 14.38], [8.673, 8.887, 18.496], [7.821, 4.128, 13.551], [4.398, 5.082, 14.144], [1.805, 9.613, 13.021], [8.546, 7.762, 12.723], [3.622, 6.155, 15.678], [0.722, 2.01, 15.54], [5.561, 3.587, 16.408], [10.317, 5.867, 12.276], [0.991, 2.742, 12.012], [1.616, 1.249, 13.16], [2.526, 9.985, 15.001], [5.811, 3.375, 12.964]]}, "run_times": ["melt and quench of 2 cells with the learned potential PET-MAD, 64 runs (156 atoms): 1,996 to 5,693 s each on 4 vCPUs (AMD EPYC, Intel Xeon).", "r²SCAN relaxation, 128 runs (156 atoms): 351 to 2,498 s each on 16 vCPUs (AMD EPYC, Intel Xeon).", "HSE06 single point, 4 runs (156 atoms): 860 to 1,402 s each on 16 vCPUs (AMD EPYC, Intel Xeon)."]}